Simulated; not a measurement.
{"formula": "Ga2TiO5", "space_group": "Cmcm", "property": "spin–orbit splittings at the band edges", "method": {"name": "r²SCAN with spin–orbit coupling", "program": "dft", "known_error": "In our tests on 11 semiconductors with no atom heavier than tellurium, r²SCAN's split-off energies were typically 5% under the measured ones (in Carrier and Wei, arXiv:cond-mat/0403409), while its gaps are usually too narrow, and its spin splittings have had only one test against measurement (Sakano et al., arXiv:1205.3005)."}, "notes": ["The bands, and so the gap, were made self-consistent with spin–orbit coupling, with no atom moved.", "The crystal has an inversion, which with time reversal keeps every level twofold, so no band's spins are split.", "Coordinates of k are in the reciprocal axes of the conventional cell.", "The remaining notes are on the crystal's structure and ground state.", "In a wide-gap oxide of Ti, V, Nb, Ta, Mo or W, the gap in r²SCAN is typically 0 to 15% below the measured edge of absorption, by our tests."], "structure": {"cell": {"a": 3.618, "b": 9.808, "c": 9.999}, "sites": [["Ga", "8f", 0, 0.1375, 0.0577], ["Ti", "4c", 0, 0.8217, 0.25], ["O", "4c", 0, 0.2507, 0.25], ["O", "8f", 0, 0.0459, 0.6186], ["O", "8f", 0, 0.3076, 0.5751]], "relaxed_in": "r²SCAN", "starting_structure": "a calculated one from the Materials Project"}, "values": {"r²SCAN_gap_without_the_coupling_eV": 3.39, "r²SCAN_gap_with_the_coupling_eV": 3.39, "valence_top_at": "near k = (0.43, 0.67, 0)", "conduction_bottom_at": "Γ", "valence_spin_splitting_meV": 0, "valence_spin_splitting_coefficient_α_eV_Å": 0, "conduction_spin_splitting_meV": 0, "conduction_spin_splitting_coefficient_α_eV_Å": 0}, "ground_state": {"method": "r²SCAN", "program": "dft", "energy_above_hull_meV_per_atom": 43, "magnetic_order": "none"}, "notes_on_the_results": {"notes": ["Without the coupling, neither edge is a threefold level that lies clear of the other bands, so no split-off energy is given."]}, "run_times": {"this_property": ["r²SCAN+SOC single point with band energies (16 atoms, 80 k-points, with a search for the band edges over many further k-points): 16 s on 16 vCPUs (AMD EPYC)."]}}